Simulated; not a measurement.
{"property": "energy of a planar fault", "host": "AlN", "host_structure": "wurtzite", "fault": "I3 (T2) stacking fault on (0 0 0 1)", "series": ["The I3 (T2) stacking fault on (0 0 0 1) in wurtzite crystals", "Planar faults in wurtzite AlN"], "definition": "The energy is the excess over the perfect crystal, for each unit of the fault's area.", "method": "r²SCAN, with plane waves and PAW, in a periodic cell of 40 atoms with no vacuum, and one fault in its 50 Å. The stacking defines the structure, so none was searched for. The atoms and the cell relaxed along the normal, keeping the threefold symmetry. The plane waves faded out smoothly about a cutoff of 510 eV, with Gaussian smearing of 0.01 eV, and energies are taken to zero width. It was relaxed on 9×9×1 k-points, and its energy is on 15×15×1. The DFT code's search for lower electronic states ran on each final structure, and included magnetic ones. HSE06, PBEsol and LDA repeated it as single points on r²SCAN's structures, at 480, 480 and 480 eV. The structures were scaled by 1.002 for PBEsol and 0.994 for LDA, which brings the pure host to that functional's own volume. HSE06 took the coarser mesh, and its energies add r²SCAN's change from that to the finer one. TASK gave band edges alone. There is no spin–orbit coupling, and no vibration or temperature. Neighbours are listed out to 2.30 Å, or to 1.22 times the nearest one's distance if that is more.", "known_errors": "Against measured intrinsic, I2 and single Shockley faults in 20 semiconductors, the median error was 10% (6 mJ/m²) in r²SCAN, 11% in HSE06, 18% in PBEsol and 29% in LDA. r²SCAN missed by a factor of 1.7 to 4.6 in ZnO, where it was low, and in GaN, InN, BeO, ZnS and ZnSe, where it was high. Other stackings' energies weren't checked. Cells half as long again moved 14 faults' energies by 1.2 mJ/m² (0.5%) on average, and at most by 9 (2.5%).", "fault_energy_mJ_per_m2": {"r2SCAN": 210, "HSE06": 231, "PBEsol": 193, "LDA": 199}, "agreement": "The methods agree on the sign. They span 38, or 18% of their mean size.", "band_edges": {"about": "These are one-electron levels of the repeated cell, with no exciton. Each shift is from the perfect crystal's edge, aligned by the atoms' potentials midway between faults, and a narrowing over the gap means that the bands overlap. r²SCAN looked for the edges at the crystal's valleys and along lines of the plane's zone, and the other functionals took its best k-points, which are in the cell's first two reciprocal vectors. A share is a level's within 8 Å of a fault's middle, where 30% of the atoms lie. A level that the fault binds weakly or repels depends on the faults' spacing, and on the field that their steps of potential leave between them. A shift away from the gap comes from the repetition, and a lone fault has none. Against 12 measured falls of an exciton's energy at stacking faults, HSE06's narrowing had a median error of 23% (0.03 eV). It was within 15% for six of seven faults in 4H-SiC and 78% too large for the (4,1) fault, and 31 to 52% too small in GaN, ZnO and GaAs. Other boundaries' levels weren't checked. Cells half as long again moved five narrowings by 0.02 eV (14%) on average, and more than doubled 3C-SiC's, which is polar.", "HSE06": {"perfect_gap_eV": 5.596, "narrowing_eV": 0.239, "last_filled_level": {"shift_eV": 0.045, "share_near_a_fault": 0.33, "k_in_the_plane": [0.025, 0.0]}, "first_empty_level": {"shift_eV": -0.194, "share_near_a_fault": 0.97, "k_in_the_plane": [0.5, 0.0]}}, "r2SCAN": {"perfect_gap_eV": 4.906, "narrowing_eV": 0.182, "last_filled_level": {"shift_eV": 0.049, "share_near_a_fault": 0.34, "k_in_the_plane": [0.025, 0.0]}, "first_empty_level": {"shift_eV": -0.133, "share_near_a_fault": 0.97, "k_in_the_plane": [0.5, 0.0]}}, "TASK": {"perfect_gap_eV": 5.904, "narrowing_eV": 0.387, "last_filled_level": {"shift_eV": 0.063, "share_near_a_fault": 0.34, "k_in_the_plane": [0.025, 0.0]}, "first_empty_level": {"shift_eV": -0.324, "share_near_a_fault": 0.98, "k_in_the_plane": [0.5, 0.0]}}, "agreement_on_the_narrowing": "The methods agree on the sign. They span 0.205, or 76% of their mean size."}, "rise_in_an_electron's_potential_energy_across_the_fault_towards_the_cation_face_eV": {"r2SCAN": -0.577, "HSE06": -0.575, "PBEsol": -0.548, "LDA": -0.559}, "at_the_fault_r2SCAN": {"energy_for_each_cell_of_the_plane_meV": 109.6, "area_of_that_cell_ang2": 8.36, "on_the_coarser_mesh_mJ_per_m2": 210, "expansion_along_the_normal_ang": 0.072, "before_relaxing_mJ_per_m2": 223, "layers_by_cubic_or_hexagonal_stacking": "hhhhhhhhhchchhhhhhhh", "nearest_inequivalent_atoms": [{"element": "N", "height_ang": -4.06, "stacking": "hexagonal", "neighbours_ang": "3 Al at 1.889, 1 Al at 1.898", "bader_charge_e": -2.5}, {"element": "Al", "height_ang": -3.46, "stacking": "cubic", "neighbours_ang": "3 N at 1.889, 1 N at 1.911", "bader_charge_e": 2.5}, {"element": "N", "height_ang": -1.55, "stacking": "cubic", "neighbours_ang": "3 Al at 1.893, 1 Al at 1.911", "bader_charge_e": -2.5}, {"element": "Al", "height_ang": -0.95, "stacking": "hexagonal", "neighbours_ang": "3 N at 1.893, 1 N at 1.898", "bader_charge_e": 2.5}, {"element": "N", "height_ang": 0.95, "stacking": "hexagonal", "neighbours_ang": "3 Al at 1.889, 1 Al at 1.898", "bader_charge_e": -2.5}, {"element": "Al", "height_ang": 1.54, "stacking": "cubic", "neighbours_ang": "3 N at 1.889, 1 N at 1.911", "bader_charge_e": 2.5}, {"element": "N", "height_ang": 3.45, "stacking": "cubic", "neighbours_ang": "3 Al at 1.893, 1 Al at 1.911", "bader_charge_e": -2.5}, {"element": "Al", "height_ang": 4.06, "stacking": "hexagonal", "neighbours_ang": "3 N at 1.893, 1 N at 1.898", "bader_charge_e": 2.5}]}, "perfect_crystal_r2SCAN": {"space_group": "P6_3mc (186)", "unstrained_cell_to_which_the_indices_refer": {"a_ang": 3.107, "b_ang": 3.107, "c_ang": 4.979, "alpha": 90.0, "beta": 90.0, "gamma": 120.0}, "bulk_modulus_at_fixed_shape_and_sites_GPa": 211, "unstrained_gap_eV": 4.91, "atoms": [{"element": "N", "neighbours_ang": "3 Al at 1.888, 1 Al at 1.900", "bader_charge_e": -2.5}, {"element": "Al", "neighbours_ang": "3 N at 1.888, 1 N at 1.900", "bader_charge_e": 2.5}]}, "structure_r2SCAN": {"space_group": "P3m1 (156)", "cell_ang": [[3.107, 0.0, 0.0], [1.554, 2.691, 0.0], [0.0, 0.0, 49.861]], "atoms_ang": ["Al 0.000 0.000 -0.033", "N 0.000 0.000 1.865", "Al 1.554 0.897 2.458", "N 1.554 0.897 4.356", "Al 0.000 0.000 4.948", "N 0.000 0.000 6.847", "Al 1.554 0.897 7.439", "N 1.554 0.897 9.337", "Al 0.000 0.000 9.930", "N 0.000 0.000 11.828", "Al 1.554 0.897 12.420", "N 1.554 0.897 14.318", "Al 0.000 0.000 14.911", "N 0.000 0.000 16.809", "Al 1.554 0.897 17.402", "N 1.554 0.897 19.300", "Al 0.000 0.000 19.892", "N 0.000 0.000 21.791", "Al 1.554 0.897 22.383", "N 1.554 0.897 24.294", "Al 3.107 1.794 24.899", "N 3.107 1.794 26.797", "Al 1.554 0.897 27.389", "N 1.554 0.897 29.300", "Al 0.000 0.000 29.905", "N 0.000 0.000 31.802", "Al 1.554 0.897 32.394", "N 1.554 0.897 34.292", "Al 0.000 0.000 34.885", "N 0.000 0.000 36.783", "Al 1.554 0.897 37.376", "N 1.554 0.897 39.274", "Al 0.000 0.000 39.866", "N 0.000 0.000 41.764", "Al 1.554 0.897 42.357", "N 1.554 0.897 44.255", "Al 0.000 0.000 44.847", "N 0.000 0.000 46.746", "Al 1.554 0.897 47.338", "N 1.554 0.897 49.236"]}, "run_times": ["r²SCAN relaxation of the perfect crystal, in the DFT code (4 atoms): 10 s on 8 vCPUs (AMD EPYC).", "r²SCAN relaxation of a fault, with single points of it and of the perfect crystal, in the DFT code (40 atoms): 65 s on 16 vCPUs (AMD EPYC).", "HSE06 single points on r²SCAN's structures, in the DFT code (40 atoms): 423 s on 16 vCPUs (Intel Xeon 6975P-C).", "PBEsol search for the perfect crystal's volume, in the DFT code (4 atoms): 4 s on 8 vCPUs (AMD EPYC).", "PBEsol single points on r²SCAN's structures, in the DFT code (40 atoms): 45 s on 16 vCPUs (Intel Xeon).", "LDA search for the perfect crystal's volume, in the DFT code (4 atoms): 4 s on 8 vCPUs (AMD EPYC).", "LDA single points on r²SCAN's structures, in the DFT code (40 atoms): 51 s on 16 vCPUs (Intel Xeon).", "TASK single points on r²SCAN's structures, in the DFT code (40 atoms): 129 s on 16 vCPUs (Intel Xeon)."]}